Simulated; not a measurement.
{"formula": "Ca2CoO4", "space_group": "Immm", "property": "magnetic ground state among collinear orders", "method": {"name": "r²SCAN+U (U = 2.3 eV on Co)", "program": "dft", "known_error": "On oxides and halides with a U in our tests, it told rightly whether a magnet has a net moment or is an antiferromagnet in 158 of 184, missed measured ordered moments by 0.3 μB on average, and gave an order to 10 of 11 that really have none. Its competing phases and elements may have used any of our builds. Put on one zero, their energies agreed within 0.13 meV per atom in nine of ten, but about one magnetic run in fifty ended in another state."}, "notes": ["The moments are spins alone, and a site's is that within a sphere whose radius is about 0.4 of its atom's shortest bond.", "A label such as O2 counts that element's sites, in the structure's order.", "With a U, an order of the d orbitals can distort a crystal far more than it really does."], "caution": "Some of these results are doubtful; see the notes after them.", "structure": {"cell": {"a": 3.671, "b": 3.715, "c": 11.67}, "sites": [["Ca", "4i", 0, 0, 0.3574], ["Co", "2a", 0, 0, 0], ["O", "2b", 0, 0.5, 0.5], ["O", "2d", 0.5, 0, 0.5], ["O", "4i", 0, 0, 0.1622]], "relaxed_in": "r²SCAN+U (U = 2.3 eV on Co)", "starting_structure": "a calculated one from the Alexandria database"}, "values": {"magnetic_order": "antiferromagnetic", "kind_of_order_is_decided_in_this_method": false, "net_moment_μB_per_formula_unit": 0.0, "site_moments_μB": {"Co": [1.17, -1.17], "O2": [0.04, -0.04]}, "list_of_orders": [{"order": "the ground state's order (spins opposed in half of the Co–Co pairs at 3.70 Å and half at 6.40 Å)", "energy_meV_per_magnetic_atom": -3.1}, {"order": "parallel spins (1.7 μB on Co)", "energy_meV_per_magnetic_atom": 0}, {"order": "spins opposed in none of the Co–Co pairs at 3.70 Å and all at 6.40 Å (1.5 μB on Co)", "energy_meV_per_magnetic_atom": 2.1}, {"order": "spins opposed in 3/4 of the Co–Co pairs at 3.70 Å and half at 6.40 Å", "energy_meV_per_magnetic_atom": 2.9}, {"order": "spins opposed in all of the Co–Co pairs at 3.70 Å and half at 6.40 Å", "energy_meV_per_magnetic_atom": 24}]}, "ground_state": {"method": "r²SCAN+U", "program": "dft", "energy_above_hull_meV_per_atom": 76}, "notes_on_the_results": {"notes": ["By their coarse meshes of k-points, the list's energies can be several meV off.", "The crystal's structure is within 0.1 Å of space group I4/mmm.", "The crystal's relaxation began in space group I4/mmm with 7 atoms in the primitive cell, and didn't keep that symmetry.", "Another structure of this formula, one built by analogy with a form of Ca₂MnO₄, in space group I4_1/acd, lies 26 meV per atom below the crystal.", "The magnetic order is undecided, since the lowest states are too close to rank with confidence. One of them has a net moment of 1.8 μB per formula unit, and the values are for another. Spins are opposed in all of the Co–Co pairs at 3.67 Å and in none at 3.71 Å. The spins form alternating (101) layers, 3.5 Å apart. The pairs that O bridges at over 140° are Co–O–Co at 3.67 Å (180°), all opposed; and Co–O–Co at 3.71 Å (180°), all parallel.", "This is the lowest state found from 11 collinear starts. The list's distances and energies, per Co, are from rougher runs with fewer k-points, on the structure relaxed from parallel spins. With the two compared states relaxed and with the full k-points, this state lies 0.4 meV per Co below parallel spins. The list leaves out further states, from +3.2 up.", "The electrons with a U may settle in several states, and this is the lowest that a search found in this cell. The orbitals with a U have less symmetry than the starting structure, and the atoms were free to follow. A run that starts from free atoms' orbitals, with high parallel spins, ends instead in another metallic state with moments of 2.4 μB. That lies 16 meV per atom above the lowest state that a search of the orbitals finds, with both on a starting guess that a learned potential had relaxed and DFT hadn't.", "The crystal comes out as a metal with its U, which suits insulators: a U favours moments, and an order of charges or orbitals that would open a gap can be missed."]}}